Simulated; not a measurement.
{"conductor": "IrAl (CsCl type)", "space_group": "Pm-3m (221)", "shape": "a free-standing wire along [100]", "atoms_in_the_bare_cut's_repeat": "Al19Ir19", "nominal_diameter_nm_at_r²SCAN's_lattice": 1.47, "series": ["The wires of IrAl (CsCl type) along [100]"], "about": "The ballistic conductance counts the channels that are open along the current, with the atoms at rest. It's the most that this perfect periodic structure could pass, with ideal contacts, and isn't a resistivity: a real line conducts far less once it's longer than a mean free path, and roughness can scatter its surface's states most.", "method": "Plane-wave PAW DFT in VASP, in r²SCAN, PBEsol, RPBE and PBEsol+SOC, at 450 eV, with the datasets Al and Ir, about 11 Å of vacuum and no dipole correction. The structure is r²SCAN's, and in PBEsol and RPBE it's scaled evenly to that method's own bulk volume, without being relaxed again. PBEsol+SOC adds spin–orbit coupling to PBEsol's converged potential, without further self-consistency. The self-consistent run, which gives the work function, has a Gaussian smearing of 0.06 eV, and k-points that span 60 Å or more. In its fixed potential we took the bands and their slopes at 59 k-points in r²SCAN, on a mesh that is 3 times as fine near the Fermi level. Our own script then continued each level linearly across its cell of that mesh, found the chemical potential at 300 K, and averaged the number of open channels over the electrons' energies. The bulk's values are calculated likewise, along the same direction. The nominal diameter and cross-section are those of a cylinder that holds the conductor's atoms at the bulk's mean volume for an atom. The excess energy is at 0 K, over as much of the bulk crystal as its atoms make. 1 fΩ m² is 10⁻¹⁵ Ω m², and one quantum is 77.5 µS.", "structure_found_by": "Of the round cuts of about this diameter through the crystal, we took the one that breaks the fewest bonds for its girth and keeps near the formula, by a count of bonds and not by DFT. It keeps r²SCAN's bulk lattice along its axis, in the shortest repeat. PBEsol relaxed all its atoms, both as cut and from a shaken start with no symmetry. The shaken one ended no lower, to within 11 meV, so r²SCAN then relaxed the other. Longer repeats and other packings weren't searched, so it needn't be the lowest form, and a real wire might reconstruct or break up. r²SCAN's relaxation has 0.1 eV of smearing, and k-points that span 40 Å or more. With those it also tried a start with parallel moments and one with mixed signs. No moment of 0.1 μB stayed that lowers the cell by 3 meV, so the final runs start with no spin.", "tests": "Our sums gave free electrons' exact conductance within 1% in one, two and three dimensions, but they can miscount at a node or a small gap, usually upwards, unless the mesh there is very fine. Several metals' bulk conductances are within about 1% of those that a second code, our DFT code, gave by another method, and CoSi's and CuAl2's within 3%. A finer mesh moved most tested bulks' by at most about 1%. In six wires, of Cu, Ru, Mo, NiAl, CoSi and NbAs, a cutoff of 600 eV, 5 Å more vacuum or denser k-points in the self-consistent run moved r²SCAN's conductance by at most 1.3%, its excess energy by 0.2% and its work function by 0.09 eV (2%). Two other settings matter more. ", "lab_check": "The conductance hasn't been checked against measurements. The work functions missed our check, on 24 clean faces of ten elements, in films of 1.5 nm or more, against Derry, Kern and Worth's recommended values (as arXiv:1902.07811 quotes them). On average r²SCAN's were 0.28 eV (5.9%) off, PBEsol's 0.20 eV (4.2%) and RPBE's 0.41 eV (8.7%), mostly too low, where our mark was 5%. Their changes between faces were 38 to 43% off, against a mark of 35%, though about 89% had the right sign.", "results": {"r²SCAN": {"ballistic_conductance_along": {"[100]": {"in_quanta_of_2e2_over_h": 15.2, "per_area_of_the_cross_section_per_fOhm_m2": 0.69, "the_bulk's_per_fOhm_m2": 0.322, "over_the_bulk's": 2.14, "quanta_with_the_chemical_potential_shifted_by_eV": {"-0.2": 14.6, "-0.1": 13.6, "+0.1": 15.0, "+0.2": 15.0}, "conductivity_over_the_bulk's_if_all_states_had_one_lifetime": 1.79}}, "density_of_states_at_the_chemical_potential_per_eV_and_atom_of_the_conductor": 0.362, "the_bulk's_density_of_states": 0.181, "work_function_eV": 4.39, "excess_energy_eV_per_atom": 0.588, "excess_energy_per_nominal_surface_J_m2": 2.59}, "PBEsol": {"lengths_scaled_by": 0.9989, "ballistic_conductance_along": {"[100]": {"in_quanta_of_2e2_over_h": 15.4, "per_area_of_the_cross_section_per_fOhm_m2": 0.702, "the_bulk's_per_fOhm_m2": 0.343, "over_the_bulk's": 2.05, "quanta_with_the_chemical_potential_shifted_by_eV": {"-0.2": 14.9, "-0.1": 14.1, "+0.1": 15.1, "+0.2": 15.0}, "conductivity_over_the_bulk's_if_all_states_had_one_lifetime": 1.68}}, "density_of_states_at_the_chemical_potential_per_eV_and_atom_of_the_conductor": 0.363, "the_bulk's_density_of_states": 0.194, "work_function_eV": 4.49, "excess_energy_eV_per_atom": 0.605, "excess_energy_per_nominal_surface_J_m2": 2.67}, "RPBE": {"lengths_scaled_by": 1.0122, "ballistic_conductance_along": {"[100]": {"in_quanta_of_2e2_over_h": 15.0, "per_area_of_the_cross_section_per_fOhm_m2": 0.668, "the_bulk's_per_fOhm_m2": 0.345, "over_the_bulk's": 1.94, "quanta_with_the_chemical_potential_shifted_by_eV": {"-0.2": 14.8, "-0.1": 13.7, "+0.1": 15.0, "+0.2": 14.9}, "conductivity_over_the_bulk's_if_all_states_had_one_lifetime": 1.58}}, "density_of_states_at_the_chemical_potential_per_eV_and_atom_of_the_conductor": 0.38, "the_bulk's_density_of_states": 0.21, "work_function_eV": 4.3, "excess_energy_eV_per_atom": 0.501, "excess_energy_per_nominal_surface_J_m2": 2.15}, "PBEsol+SOC": {"lengths_scaled_by": 0.9989, "ballistic_conductance_along": {"[100]": {"in_quanta_of_2e2_over_h": 15.7, "per_area_of_the_cross_section_per_fOhm_m2": 0.716, "the_bulk's_per_fOhm_m2": 0.326, "over_the_bulk's": 2.2, "quanta_with_the_chemical_potential_shifted_by_eV": {"-0.2": 15.1, "-0.1": 14.4, "+0.1": 15.1, "+0.2": 14.7}, "conductivity_over_the_bulk's_if_all_states_had_one_lifetime": 1.74}}, "density_of_states_at_the_chemical_potential_per_eV_and_atom_of_the_conductor": 0.377, "the_bulk's_density_of_states": 0.198}}, "agreement_on_the_conductance_per_area": {"[100]": {"range_across_methods_as_percent_of_their_mean": 7, "it_is": "above the bulk's in every method"}}, "inside_the_wire": {"about": "In r²SCAN. The shares of the conductance along [100] weigh each state by its projections on the atoms' spheres, which favour d orbitals.", "a_bond_joins_atoms_of_the_ideal_cut_within_A": 3.11, "percent_of_the_bulk's_bonds_lost": 17, "mean_change_in_a_bond's_length_percent": -0.4, "widest_distance_across_between_nuclei_A": 13.9, "percent_of_atoms_that_lost_a_bond": 58, "percent_of_the_conductance_on_those": 68}, "structure_in_r²SCAN": {"repeat_A": [[2.994, 0.0, 0.0]], "currents'_directions": {"[100]": [1.0, 0.0, 0.0]}, "atoms_A": [["Al", 1.497, 7.071, 11.682], ["Ir", 0.0, 5.581, 10.191], ["Ir", 0.0, 8.583, 10.17], ["Ir", 0.0, 5.559, 13.194], ["Al", 1.497, 7.061, 8.665], ["Al", 1.497, 4.054, 11.672], ["Ir", 0.0, 8.526, 13.138], ["Al", 1.497, 4.061, 8.673], ["Al", 1.497, 10.057, 11.684], ["Al", 1.497, 7.072, 14.67], ["Ir", 0.0, 5.576, 7.243], ["Ir", 0.0, 2.633, 10.188], ["Al", 1.497, 10.046, 8.637], ["Al", 1.497, 4.025, 14.657], ["Ir", 0.0, 8.516, 7.215], ["Ir", 0.0, 2.605, 13.128], ["Al", 1.497, 10.213, 14.826], ["Ir", 0.0, 11.651, 10.157], ["Ir", 0.0, 5.545, 16.263], ["Ir", 0.0, 2.634, 7.247], ["Al", 1.497, 7.017, 5.632], ["Al", 1.497, 1.022, 11.63], ["Ir", 0.0, 11.427, 13.189], ["Ir", 0.0, 8.576, 16.04], ["Al", 1.497, 3.915, 5.648], ["Al", 1.497, 1.036, 8.53], ["Ir", 0.0, 11.416, 7.132], ["Ir", 0.0, 2.52, 16.027], ["Al", 1.497, 10.118, 5.552], ["Al", 1.497, 0.939, 14.729], ["Al", 1.497, 12.839, 11.831], ["Al", 1.497, 7.218, 17.452], ["Ir", 0.0, 5.431, 4.434], ["Ir", 0.0, -0.178, 10.046], ["Al", 1.497, 12.838, 8.473], ["Al", 1.497, 3.86, 17.45], ["Ir", 0.0, 8.557, 4.392], ["Ir", 0.0, -0.22, 13.168]]}, "run_times": ["r²SCAN relaxation of a bulk crystal, in VASP, 2 runs (2 atoms): 14 to 30 s each on 16 vCPUs (AMD EPYC, Intel Xeon).", "r²SCAN bands of a bulk crystal, in VASP (2 atoms): 259 s on 16 vCPUs (AMD EPYC).", "PBEsol relaxation of a bulk crystal, in VASP, 2 runs (2 atoms): 6 to 9 s each on 16 vCPUs (AMD EPYC, Intel Xeon).", "PBEsol bands of a bulk crystal, in VASP (2 atoms): 107 s on 16 vCPUs (AMD EPYC).", "RPBE relaxation of a bulk crystal, in VASP, 2 runs (2 atoms): 5 to 11 s each on 16 vCPUs (Intel Xeon).", "RPBE bands of a bulk crystal, in VASP (2 atoms): 81 s on 16 vCPUs (AMD EPYC).", "PBEsol bands with spin–orbit coupling of a bulk crystal, in VASP (2 atoms): 202 s on 16 vCPUs (Intel Xeon).", "PBEsol relaxation of a wire, in VASP, 2 runs (38 atoms): 892 to 945 s each on 32 vCPUs (AMD EPYC, Intel Xeon).", "r²SCAN relaxation of a wire, in VASP (38 atoms): 1,081 s on 32 vCPUs (AMD EPYC).", "r²SCAN single point of a wire, in VASP, 2 runs (38 atoms): 1,019 to 2,770 s each on 32 vCPUs (AMD EPYC, Intel Xeon).", "r²SCAN bands of a wire, in VASP (38 atoms): 2,623 s on 32 vCPUs (Intel Xeon).", "r²SCAN single point of a bulk crystal, in VASP (2 atoms): 49 s on 16 vCPUs (Intel Xeon).", "PBEsol bands of a wire, in VASP (38 atoms): 2,195 s on 32 vCPUs (AMD EPYC).", "PBEsol single point of a bulk crystal, in VASP (2 atoms): 24 s on 16 vCPUs (Intel Xeon).", "RPBE bands of a wire, in VASP (38 atoms): 2,238 s on 32 vCPUs (AMD EPYC).", "RPBE single point of a bulk crystal, in VASP (2 atoms): 24 s on 16 vCPUs (Intel Xeon).", "PBEsol bands with spin–orbit coupling of a wire, in VASP (38 atoms): 6,929 s on 32 vCPUs (Intel Xeon)."]}